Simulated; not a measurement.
{"formula": "AgIn0.75Ga0.25Se2", "space_group": "I-42d", "property": "random alloy", "of": {"alloy": "AgIn1-xGaxSe2", "x": 0.25}, "method": {"name": "r²SCAN+rVV10 on a special quasirandom cell of 96 atoms, at 0 K and without the entropy of mixing; the gap is HSE06's without spin–orbit coupling, self-consistent on one k-point, plus what a dense mesh adds in the end members, and with degenerate band edges averaged", "program": "The DFT code, and icet 4.0 for the arrangement", "known_error": "In our tests on 14 alloys of tetrahedral semiconductors, the gap (with spin–orbit coupling, where that was calculated) was on average 0.2 eV narrower than the measured one (mostly at low temperature); outside the nitrides the bowing was on average 0.1 eV off, and usually too small; and six alloys' interaction parameters lay on average 0.03 eV from those fitted to phase diagrams, usually above."}, "notes": ["The gap with spin–orbit coupling is HSE06's, less the 0.04 eV that the coupling takes from the end members' gaps in r²SCAN+rVV10, in proportion.", "The distances are means over each shared site's 4 nearest atoms.", "The formation energy is relative to fcc Ag, fcc In, α-Ga and trigonal Se."], "structure": {"cell": {"a": 6.083, "c": 11.578}, "sites": [["Ag", "4a", 0, 0, 0], [{"In": 0.75, "Ga": 0.25}, "4b", 0, 0, 0.5], ["Se", "8d", 0.2616, 0.25, 0.125]], "relaxed_in": "r²SCAN+rVV10", "starting_structure": "one between the relaxed AgInSe2 and AgGaSe2, both begun in the structure of AgInSe2, which is a measured one from the Crystallography Open Database"}, "values": {"band_gap_eV": 1.03, "band_gap_with_spin_orbit_eV": 0.99, "gap_type": "direct", "valence_top_at": "Γ", "conduction_bottom_at": "Γ", "bowing_at_this_x_eV": 0.13, "end_members_gaps_in_this_structure_eV": {"AgInSe2": 0.93, "AgGaSe2": 1.44}, "mixing_energy_meV_per_atom": 2.2, "interaction_parameter_eV_per_shared_site": 0.046, "formation_energy_eV_per_atom": -0.501, "density_g_per_cm3": 5.73, "volume_Å3_per_atom": 26.77, "volume_above_vegards_law_percent": -0.1, "mean_nearest_neighbour_distances_Å": {"In–Se": 2.6, "Ga–Se": 2.42}}, "ground_state": {"method": "r²SCAN+rVV10", "program": "dft", "energy_above_hull_meV_per_atom": 2}, "notes_on_the_results": {"notes": ["The structure is the supercell's average, in AgInSe2's symmetry, and the atoms lie up to 0.23 Å from its sites. A learned potential took the relaxation's first steps, and DFT finished it."]}, "run_times": {"this_property": ["r²SCAN+rVV10 single point, 5 runs (8 atoms): from 6 s (75 k-points, spin-polarised, light settings) to 20 s (200 k-points) on 4 vCPUs, summing to 59 s.", "r²SCAN+rVV10 relaxation (8 atoms, 75 k-points, 5 steps): 15 s on 4 vCPUs (Intel Xeon 6975P-C).", "r²SCAN+rVV10 single point with band energies, 3 runs (8 atoms, 5×5×5 k-mesh): from 12 s to 35 s (both of those: bands at 3 k-points) on 4 vCPUs, summing to 62 s.", "The learned potential PET-MAD, first guess at the structure, which DFT may not use (8 atoms): 15 s on 4 vCPUs (AMD EPYC).", "r²SCAN+rVV10 single point, 7 runs (8 atoms): from 11 s (75 k-points, spin-polarised) to 14 s (96 k-points) on 4 vCPUs (AMD EPYC), summing to 89 s.", "r²SCAN+rVV10 relaxation, 2 runs (8 atoms): 11 s (75 k-points, 4 steps) and 18 s (5×5×5 k-mesh, 5 steps) on 4 vCPUs (AMD EPYC).", "r²SCAN+rVV10 relaxation (96 atoms, 2×2×2 k-mesh, 4 steps): 3.4 min on 16 vCPUs (AMD EPYC).", "r²SCAN+rVV10 single point with band energies, 4 runs (8 atoms): from 8 s (12 k-points, bands at 3 k-points) to 18 s (147 k-points, bands at 70 k-points) on 4 vCPUs (AMD EPYC), summing to 46 s.", "r²SCAN+rVV10 single point with band energies (96 atoms, 1 k-point, bands at 1 k-point): 46 s on 16 vCPUs (AMD EPYC).", "The learned potential PET-MAD, relaxations of the shaken end members, with the choice of their supercell (96 atoms): 3.3 min on 4 vCPUs (AMD EPYC).", "HSE06 single point with band energies, 4 runs (8 atoms, bands at 3 k-points): from 22 s (12 k-points) to 28 s (75 k-points) on 16 vCPUs (AMD EPYC), summing to 1.7 min.", "icet and the learned potential PET-MAD, search for a special quasirandom structure, and its relaxation to start DFT from (96 atoms): 43 s on 4 vCPUs (AMD EPYC).", "r²SCAN+rVV10+SOC single point with band energies, 2 runs (8 atoms, 12 k-points, bands at 3 k-points): 23 to 26 s each on 4 vCPUs (AMD EPYC).", "HSE06 single point with unfolded bands (96 atoms, 1 k-point, bands at 1 k-point): 30 min on 32 vCPUs (AMD EPYC).", "Together these used 18 vCPU-hours.", "Its runs, timed or not, include those on its pure end members."]}}